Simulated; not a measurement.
{"formula": "Sr2FeNbO6", "space_group": "P2_1/c", "property": "effective masses", "method": {"name": "r²SCAN+U without spin–orbit coupling or phonons, as the bare bands' conductivity masses, averaged over each edge's carriers at 300 K", "program": "The DFT code and BoltzTraP2 26.3.1", "known_error": "We have no test on magnets, whose masses depend strongly on the functional and the U."}, "notes": ["A carrier's mass is the harmonic mean over directions.", "The distance to the next band is the least at one k-point, among the states within 0.1 eV of the edge.", "The moments are held in their order, which a real crystal may have lost at 300 K. Another order, even of nearly the same energy, can halve or double a heavy mass.", "These masses can depend strongly on the U, and with the same U two codes differed by a quarter in one of our tests. Real carriers in such a crystal may hop as small polarons, which are left out.", "The remaining notes are on the crystal's structure and ground state.", "In our tests on oxides, the gap in r²SCAN with a U missed measured ones by 0.5 eV on average, and was about as often too wide as too narrow.", "r²SCAN+U can choose the wrong magnetic order, or give one to a crystal that really has none."], "structure": {"cell": {"a": 5.634, "b": 5.613, "c": 9.724, "beta": 125.41}, "sites": [["Sr", "4e", 0.2472, 0.0097, 0.7496], ["Fe", "2a", 0, 0, 0], ["Nb", "2d", 0.5, 0, 0.5], ["O", "4e", 0.2125, 0.2333, 0.4745], ["O", "4e", 0.2414, 0.7373, 0.4743], ["O", "4e", 0.3016, 0.0037, 0.2523]], "relaxed_in": "r²SCAN+U (U = 2.5 eV on Fe)", "starting_structure": "a calculated one from the Alexandria database"}, "values": {"electron_mass_mₑ": 2.8, "electron_masses_by_direction_mₑ": {"along b": 1.6, "at 18° from the normal to the bc plane": 2.5, "at 18° from c": 12}, "electron_density_of_states_mass_mₑ": 6.3, "effective_density_of_conduction_states_at_300_K_per_cm3": 3.9e+20, "distance_to_the_next_conduction_band_of_its_spin_eV": 0.0, "hole_mass_mₑ": 2.2, "hole_masses_by_direction_mₑ": {"along b": 1.8, "at 12° from a": 1.9, "at 12° from the normal to the ab plane": 3.5}, "hole_density_of_states_mass_mₑ": 2.6, "effective_density_of_valence_states_at_300_K_per_cm3": 1.1e+20, "distance_to_the_next_valence_band_of_its_spin_eV": 0.0}, "ground_state": {"method": "r²SCAN+U", "program": "dft", "energy_above_hull_meV_per_atom": 0, "magnetic_order": "antiferromagnetic"}, "notes_on_the_results": {"notes": ["The magnetic cell is twice as large as the crystal's primitive cell. That folds the bands, so the next band can be the same one, brought from another wavevector."]}, "run_times": {"this_property": ["r²SCAN+U single point with band energies, 8 runs (40 atoms, 80 k-points, spin-polarised): from 45 s (bands at 46 k-points) to 4.4 min (bands at 160 k-points) on 16 vCPUs, summing to 19 min.", "BoltzTraP2, band interpolation and Boltzmann transport (40 atoms, 32 bands, 582 irreducible k-points): 38 s on 4 vCPUs (AMD EPYC).", "Together these used 5.2 vCPU-hours."]}}